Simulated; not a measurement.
{"kind": "the pinning of a ferroelectric domain wall by a point defect", "material": "Hf₀.₅Zr₀.₅O₂ (ordered, in planes that alternate along c)", "phase": "the polar orthorhombic phase (Pca2₁), with its long axis a, its polar and spacer layers of oxygen stacked along b, and its polar axis c. Its non-polar parent is taken as the cubic fluorite", "condition": "a bulk crystal strained across its polar axis, by −1% in both directions, with c relaxed, as in a film", "wall": "180° wall on (010), with the tetragonal pattern kept and the polar layers in register", "domains": "B is A under the operation (−a,b,−c) about a cation's site of the cubic fluorite. The tetragonal pattern is the oxygen columns' alternating shift along a.", "route": "As the wall moves, each oxygen stays within its own tetrahedron of cations.", "defect": "a vacancy of O, neutral", "site": "at (0.25, 0.75, 0.25) of the non-polar parent's cell. The oxygen's site has 3 cation neighbours in A and 3 in B", "method": "Plane-wave PAW DFT at 0 K, with no applied field and no zero-point energy, in our DFT code, whose builds are named with the runs below. The main method is r²SCAN+rVV10, on whose forces the structures were relaxed. The periodic cell has 216 sites and two walls, and is 45 Å long. Its vectors are held at the clean cell's, midway through a step. The defect repeats every 7.3 Å along the wall, one to 53 Å², and every energy is for that area. One wall was put at 4 places, 5.0 Å apart. At each, the defect began on its own site, wherever the switching had carried that, and its diffusion wasn't searched. Deep in a domain the defect lies 12.5 Å or more from either wall. Each time DFT relaxed it, the learned potential PET-MAD then relaxed 11 shaken copies, and DFT tried the lowest other forms that it found, and those from the wall's other places, if any. PET-MAD also relaxed up to 22 starts each time with one nearby oxygen moved by about 1 Å. DFT tried up to three low forms from those, and any like forms from the other places, short of a hop, which lowered none of the structures. Switching carries the defect along, and a wall that leaves it behind wasn't calculated. A wall's stated distance leaves out any slide or lean of under a fifth of a step. At its lowest place, the host's moves and any empty site count from a clean cell whose wall lies only about there, which can shift them by 0.1 Å or more. A climbing elastic band joins each place to the next. It began on the clean wall's path, and on another too where PET-MAD found a lower one from other orders of the moving rows. The values in r²SCAN, PBEsol, LDA and HSE06 are single points on the main method's structures, stretched to each one's own lattice, which tend to agree better than separate relaxations would. At this wall the LDA can favour the form halfway through a step, where it usually has no point. So its barriers, which count from a band's ends, can lie far under its highest climbs, as they did by 21 to 69% in three alloys that are rich in Zr. Our DFT code's energies are on a shifted 2×2×1 k-mesh, at a cutoff of 540 eV (510 in HSE06). Its search for lower electronic states was on for each of those points. They began as closed shells, and all of the main method's were also tested with spin.", "numerical_checks": "For 55 cases in AlN, GaN and ZnO, a cell of 1.5 or 2 times the area, with longer columns, changed 54 bindings by 0.012 eV on average (7% of their mean size, and 0.15 eV at most, though some under 0.04 eV rose by half or more), and one by 0.22 eV, or 46% (GaN's N vacancy with a charge of +3, which took another form in the wider cell). But the barrier through the defect, less the clean wall's, fell in 46 of the 47 that have one, on average by about 100% of its mean size, and in nine enough to change its sign. For three defects in PbTiO₃, at 2.25 times the area, those two changes were 27% and 87%. For six at HfO₂'s Pbca wall, at twice the area, they were 7% and 104%, and for a charged vacancy the second changed sign. At another of HfO₂'s (010) walls three bindings fell by 8 to 38%, most for a charged vacancy that had held the wall partway through a step. So barriers, and such bindings, hold only for the cell that is named. Other walls of fluorites, and the niobates, hadn't been compared so. In 16 cases VASP's bindings on the same structures differed by 4% on average. Three times as many shaken copies changed none of 15 defects in AlN, HfO₂ and PbTiO₃ by over 1 meV, but shakes can miss a lower form altogether. Only fluorites can have had such starts, and the method says if they did. ", "series": ["The 180° wall on (010), with the tetragonal pattern kept and the polar layers in register, moving so that each oxygen stays within its own tetrahedron of cations, in Hf₀.₅Zr₀.₅O₂ (ordered, in planes that alternate along c), a bulk crystal strained across its polar axis, by −1% in both directions, with c relaxed, as in a film, with a defect at (0.25, 0.75, 0.25) of the non-polar parent's cell, in a supercell of 216 sites, changing the defect", "The 180° wall on (010), with the tetragonal pattern kept and the polar layers in register, moving so that each oxygen stays within its own tetrahedron of cations, in Hf₀.₅Zr₀.₅O₂ (ordered, in planes that alternate along c), with a vacancy of O, neutral, at (0.25, 0.75, 0.25) of the non-polar parent's cell, changing the biaxial strain"], "lab_check": "No measured wall energy, barrier or binding energy was found for HfO₂ or ZrO₂, so these values are unchecked. Of the first twelve 180° walls calculated in Hf₀.₅Zr₀.₅O₂, the main method's lowest is the one that is locally Pbca, which is the one that has been imaged (PMC8814215). That is a weak test, since earlier calculations agree. A preprint's line scans find more La at two of HfO₂'s walls than in the domains (arXiv:2603.15041), and our mark, set beforehand, was that La paired with a vacancy binds by over 0.05 eV at more than half of the walls. It does so at four of the six that were calculated, one of them by only 0.07 eV, and the other two give no binding, since the vacancy hops. That too is weak, as it tests only a sign, and our rule for telling a hop was settled after those runs.", "doubts": ["Some of these results are doubtful; see the notes after them."], "frame": "The wall lies in the xy plane, with the domain A above it and B below, and a step moves it upwards, so that B grows. From the non-polar parent, A's cations are shifted against its anions towards +x, and B's towards −x, and at a 90° wall both towards +z as well. A row is a line of atoms along x.", "meanings": "The binding energy is how far the lowest of the wall's places lies below the defect deep in the domain that it prefers. It's about zero or negative for a defect that repels the wall. It's counted from the named site, and another may be far lower even in a domain. The highest climb is the largest rise from any place to a later one as the wall passes, where steps beyond those calculated are taken to have the clean barrier.", "binding_energy_eV": {"r²SCAN+rVV10": 0.131, "r²SCAN": 0.09, "PBEsol": 0.109, "LDA": 0.189, "HSE06": 0.124}, "energy_deep_in_B_less_that_deep_in_A_eV": {"r²SCAN+rVV10": -0.033, "r²SCAN": -0.031, "PBEsol": 0.01, "LDA": 0.003, "HSE06": -0.007}, "clean_wall's_barrier_eV": {"r²SCAN+rVV10": 0.097, "r²SCAN": 0.116, "PBEsol": 0.08, "LDA": 0.025, "HSE06": 0.094}, "highest_climb_to_pass_the_defect_upwards_and_downwards_eV": {"r²SCAN+rVV10": [0.228, 0.261], "r²SCAN": [0.207, 0.238], "PBEsol": [0.199, 0.189], "LDA": [0.217, 0.214], "HSE06": [0.218, 0.224]}, "agreement": "The methods agree on the sign of the defect's binding energy to the wall, and span 52% of the largest value. The methods agree on the sign of the highest climb to pass the defect, in the harder direction, less the clean wall's barrier, and span 38% of the largest value.", "as_the_wall_passes": {"states": ["defect deep in A", "wall 7.6 Å below the defect", "top of band 1", "wall 0.1 Å above the defect", "top of band 2", "wall 7.4 Å above the defect", "defect deep in B"], "energies_eV": {"r²SCAN+rVV10": [0.0, -0.003, 0.075, -0.164, 0.042, -0.036, -0.033], "r²SCAN": [0.0, -0.003, 0.09, -0.121, 0.058, -0.034, -0.031], "PBEsol": [0.0, -0.001, 0.067, -0.109, 0.071, 0.007, 0.01], "LDA": [0.0, 0.0, 0.021, -0.189, 0.019, 0.001, 0.003], "HSE06": [0.0, -0.004, 0.067, -0.13, 0.06, -0.011, -0.007]}}, "in_r²SCAN+rVV10": {"clean_wall_energy_mJ_per_m2": 410, "single_domain": {"lattice_Å": {"a": 5.198, "b": 4.989, "c": 5.096}, "tensile_stress_GPa": {"a": -5.0, "b": -4.9, "c": 0.0}, "change_of_polarisation_as_the_wall_passes_by_Berry_phases_µC_per_cm2": 114.2}, "deep_in_A": {"a vacancy of O": {"distances_of_the_nearest_counter_ions_from_the_empty_site_Å": [2.0, 2.11, 2.18, 3.21]}, "furthest_move_of_a_host_atom": "O, by 0.09 Å"}, "deep_in_B": {"a vacancy of O": {"distances_of_the_nearest_counter_ions_from_the_empty_site_Å": [1.99, 2.13, 2.16, 3.27]}, "furthest_move_of_a_host_atom": "O, by 0.08 Å"}, "at_the_lowest_of_the_wall's_places": {"a vacancy of O": {"distances_of_the_nearest_counter_ions_from_the_empty_site_Å": [1.98, 1.99, 2.37, 2.43]}, "furthest_move_of_a_host_atom": "O, by 0.10 Å"}}, "from_the_last_filled_level_to_the_first_empty_one_on_the_k-mesh_deep_in_A_deep_in_B_and_at_the_lowest_place_eV": {"r²SCAN+rVV10": [1.56, 1.51, 1.72], "HSE06": [2.13, 2.12, 2.38], "with_the_walls_and_no_defect": {"r²SCAN+rVV10": 4.53, "HSE06": 5.64}}, "structure_in_r²SCAN+rVV10": {"about": "The atoms within 3.9 Å of the defect at the lowest of the wall's places, in Å from it.", "atoms": ["Hf -1.216 0.983 -1.217", "Zr 1.238 0.962 1.221", "Zr 1.284 -1.551 -1.253", "Hf -1.305 -1.593 1.287", "O 0.008 -2.488 0.019", "O -2.455 -0.529 -0.035", "O -0.086 -0.462 2.498", "O 0.070 -0.435 -2.512", "O 2.515 -0.533 0.061", "O 0.009 2.584 0.014", "O -0.051 2.086 2.435", "O 0.045 2.107 -2.420", "O -2.522 2.021 0.011", "O 2.582 2.025 0.035", "O -2.427 -0.089 -2.582", "O 2.445 -0.117 2.618", "O 2.669 -0.086 -2.559", "O -2.645 -0.111 2.584"]}, "notes_on_the_results": {"doubts": ["From 2 of its places all or part of the flat wall leant or moved, as it relaxed or in the search for lower forms.", "At its lowest place the wall is partway through a step. Holding it there costs more for a larger area, so the binding depends on the defects' spacing."]}, "run_times": ["r²SCAN+rVV10 relaxation of the unit cell in our DFT code, with starts or steps proposed by the learned potential PET-MAD, and its Berry phases, 2 runs (12 atoms): 55 to 88 s each on 8 vCPUs (AMD EPYC).", "r²SCAN+rVV10 relaxations and elastic bands of a clean wall in our DFT code, with starts or steps proposed by the learned potential PET-MAD and a rough term for long-range fields (108 atoms): 1,889 s on 16 vCPUs (AMD EPYC).", "r²SCAN+rVV10 single points in our DFT code, with a search for lower electronic states, 3 runs (108 to 216 atoms): 861 to 11,564 s each on 16 vCPUs (AMD EPYC 9755, Intel Xeon).", "r²SCAN+rVV10 relaxations and elastic bands of the clean wall in the defect's cell, in our DFT code, with starts or steps proposed by the learned potential PET-MAD (216 atoms): 2,765 s on 32 vCPUs (Intel Xeon).", "r²SCAN+rVV10 relaxations of the defect with the wall at one place, in our DFT code, with starts or steps proposed by the learned potential PET-MAD, 6 runs (215 atoms): 305 to 2,920 s each on 16 vCPUs (AMD EPYC, Intel Xeon).", "r²SCAN+rVV10 relaxations in our DFT code, where the defect's forms at the wall's places differed, from each other's (215 atoms): 1,693 s on 16 vCPUs (AMD EPYC).", "a search by the learned potential PET-MAD for forms of the defect with one anion moved far, and r²SCAN+rVV10 relaxations in our DFT code of any low ones, 6 runs (215 atoms): 373 to 2,343 s each on 16 vCPUs (AMD EPYC, Intel Xeon).", "r²SCAN+rVV10 elastic bands of one step of the wall, in our DFT code, with starts or steps proposed by the learned potential PET-MAD, 2 runs (215 atoms): 3,374 to 4,160 s each on 16 vCPUs (AMD EPYC, Intel Xeon).", "r²SCAN relaxation of the unit cell in our DFT code, with starts or steps proposed by the learned potential PET-MAD, and its Berry phases, 2 runs (12 atoms): 61 to 98 s each on 8 vCPUs (AMD EPYC).", "r²SCAN single points in our DFT code, with a search for lower electronic states, 2 runs (215 to 216 atoms): 1,721 to 1,818 s each on 16 vCPUs (AMD EPYC).", "PBEsol relaxation of the unit cell in our DFT code, with starts or steps proposed by the learned potential PET-MAD, and its Berry phases, 2 runs (12 atoms): 62 to 103 s each on 8 vCPUs (AMD EPYC).", "PBEsol single points in our DFT code, with a search for lower electronic states, 2 runs (215 to 216 atoms): 443 to 676 s each on 16 vCPUs (AMD EPYC 9755, Intel Xeon).", "LDA relaxation of the unit cell in our DFT code, with starts or steps proposed by the learned potential PET-MAD, and its Berry phases, 2 runs (12 atoms): 55 to 106 s each on 8 vCPUs (AMD EPYC).", "LDA single points in our DFT code, with a search for lower electronic states, 2 runs (215 to 216 atoms): 330 to 571 s each on 16 vCPUs (AMD EPYC, Intel Xeon).", "HSE06 relaxation of the unit cell in our DFT code, with starts or steps proposed by the learned potential PET-MAD, 2 runs (12 atoms): 60 to 95 s each on 8 vCPUs (AMD EPYC).", "HSE06 single points in our DFT code, with a search for lower electronic states (216 atoms): 13,578 s on 32 vCPUs (Intel Xeon).", "HSE06 single points in our DFT code, with a search for lower electronic states (215 atoms): 207 s on one H100."]}